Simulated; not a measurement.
{"material": "amorphous SiO₂/largely crystalline HfO₂ with an oxide layer of 75% Y and 25% B", "family": "dipole layers between amorphous silica and largely crystalline hafnia", "design": {"dopant": "Y", "codopant": "B", "share": 25}, "added_cations_1e14_per_cm2": {"B": 1.81, "Y": 5.44}, "method": "Learned potentials made this structure. NEP89 quenched the two films, and PET-MAD relaxed them, and then, with every mass set to 25 u, melted the middle of the stack at 5000 K, held it at 3200 K for 4.5 ps, cooled it to 1400 K in 9 ps and then to 100 K, and relaxed it. r²SCAN at 500 eV (PAW, Γ point, dipole correction) then relaxed it for up to 12 steps, towards 0.12 eV/Å. Atoms tagged 0 stayed where the potentials put them, and those tagged 2 moved as one body. The undoped stacks' and crystalline oxides' values were calculated beforehand in the DFT code, with the same PAW files. A threshold shift is the vacuum step of a blank, which is the same stack with a layer of HfO₂, less this stack's.", "check_against_measurements": "This method missed its check: for six elements, differences between mean shifts were 0.32 V off, where 0.25 was allowed and predicting no change gives 0.44. That supports a large change's direction, and not its size. The other quantities are unchecked. No measured shift was compared for B. Measured with Y alone, in other stacks: −0.14 V for 0.1 nm of its oxide, and −0.22 V for 0.7 nm (Zheng et al., IEEE Transactions on Electron Devices, 2022).", "limits": "There is no silicon channel, gate metal or fixed charge, and the layer was put at the interface by hand. The potentials have no explicit long-range electrostatics. PET-MAD's energies favour large dipoles more than r²SCAN's do, so it probably exaggerates differences between layers. The slab's free faces can set its gap. The melt's height is fixed by an assumed volume for each oxide, which the added thickness mostly repeats.", "note": "This is one small glass. Its step scatters from glass to glass by 0.6 to 1.2 V, depending on the layer, so only the mean of many is a prediction. A state's shares are as the DFT code divides it among the atoms, and another division would give other shares.", "zero_of_the_shifts": "The blank only adds HfO₂ to HfO₂, which should shift nothing, yet its vacuum step lies 0.26 ± 0.05 V from that of the stack with no layer, for an unknown cause. So the zero of these shifts is unsure by about that much, and those from the blank were mostly more negative than the measured ones.", "threshold_shift_of_all_cells_V": {"mean": -0.289, "standard_error": 0.069, "cells": 127, "mean_from_the_stack_with_no_layer": -0.021}, "r2SCAN": {"vacuum_step_hafnia_less_silica_eV": -1.173, "slab_gap_eV": 3.996, "highest_filled_state_shares": {"O": 0.93, "Si": 0.0, "Hf": 0.01, "Y": 0.05, "B": 0.01}, "lowest_empty_state_shares": {"O": 0.4, "Si": 0.0, "Hf": 0.6, "Y": 0.0, "B": 0.0}, "threshold_shift_V": -0.42, "largest_force_left_eV_per_angstrom": 0.065, "dopants": {"B": {"effective_coordination_number": 2.95, "oxygen_bond_angstrom": 1.372, "share_of_its_oxygens_on_Si": 0.17, "share_of_its_oxygens_on_Hf": 0.67}, "Y": {"effective_coordination_number": 4.93, "oxygen_bond_angstrom": 2.266, "share_of_its_oxygens_on_Si": 0.3, "share_of_its_oxygens_on_Hf": 0.67}}, "Si_O_Si_bridges": 44, "oxygens_on_one_Si": 8, "O_O_bonds": 0}, "structure_from_the_learned_potentials": {"cell_angstrom": [10.5, 10.5, 29.0], "elements": "O O O Si O O Si O O Si Si Si O O Si Si O Si O Si O Si Si Si O O Si O Si O O O Si Si O O Si O O Si O O Si O O O O O O O O O O Si O Si Si O O Si O O O O O O O O Si O O O O O O O Hf Hf Hf Hf Hf Hf O Hf O Hf O O O O Hf O Hf O O O Hf O O Hf O O O O O O Hf Hf O O O O Hf Hf O O O O O O O O O O Hf O O O O O Hf Hf Hf Hf O Hf O Hf O O O O O Hf Y O O O O O O O O O Y B Y O O O Y Y B Y", "tags": "10010000100000111011110111110010001010000100001011110011000110000111010121122221211111121222112222112211111121212121211121222121221122221212122111111111111111111111", "positions_angstrom": [[0.378, 1.776, 11.963], [1.394, 6.51, 7.41], [8.62, 4.161, 5.153], [0.651, 6.313, 10.863], [8.257, 10.079, 8.692], [5.277, 7.773, 5.624], [3.845, 8.242, 6.192], [9.301, 0.424, 6.591], [5.091, 8.414, 10.071], [4.896, 7.31, 8.903], [1.675, 0.043, 8.778], [8.517, 4.153, 8.28], [9.757, 8.275, 7.324], [2.667, 0.768, 7.741], [8.475, 10.148, 10.294], [7.103, 2.382, 10.969], [5.842, 2.578, 11.931], [6.628, 7.547, 6.478], [4.47, 5.937, 9.686], [4.6, 0.154, 13.231], [4.159, 2.001, 9.961], [7.512, 7.196, 13.166], [4.367, 3.67, 6.195], [6.008, 8.902, 11.295], [9.974, 9.983, 10.818], [10.177, 5.008, 11.338], [8.552, 4.963, 11.127], [1.025, 9.95, 12.919], [2.022, 5.938, 6.027], [6.277, 7.185, 8.045], [7.564, 8.942, 10.853], [3.202, 4.806, 6.061], [3.911, 0.792, 6.73], [8.727, 9.536, 7.242], [6.567, 2.692, 9.459], [3.847, 7.892, 7.796], [0.739, 0.274, 11.542], [3.892, 2.138, 5.772], [4.679, 3.568, 7.785], [0.535, 7.675, 8.13], [0.061, 2.708, 6.321], [8.209, 3.447, 11.602], [7.195, 4.681, 5.823], [7.486, 8.92, 6.41], [1.434, 8.998, 8.374], [0.747, 5.16, 5.31], [8.798, 8.089, 13.634], [3.81, 9.864, 5.95], [0.034, 7.064, 9.569], [7.882, 0.998, 10.949], [6.148, 7.885, 12.564], [3.646, 1.41, 12.618], [7.202, 4.192, 7.361], [10.064, 4.243, 5.972], [7.89, 6.042, 12.086], [3.559, 5.512, 11.01], [5.148, 2.332, 8.713], [7.341, 6.294, 5.762], [0.371, 0.977, 8.577], [4.257, 2.462, 11.53], [1.925, 0.128, 10.39], [2.702, 7.331, 5.438], [9.688, 4.899, 7.424], [8.979, 2.593, 8.397], [5.714, 4.137, 5.345], [2.035, 5.645, 10.454], [3.651, 3.959, 11.533], [8.216, 5.056, 9.58], [9.943, 1.676, 7.446], [3.813, 6.452, 12.253], [5.21, 1.019, 7.726], [5.451, 10.288, 11.854], [9.981, 0.937, 23.847], [1.136, 3.627, 14.856], [7.898, 1.432, 18.966], [1.232, 3.33, 21.832], [2.984, 4.747, 22.313], [1.231, 2.084, 23.419], [8.237, 7.329, 23.422], [9.037, 5.99, 18.439], [6.483, 4.748, 22.312], [8.332, 3.205, 19.706], [1.218, 10.443, 18.325], [8.274, 8.667, 19.756], [10.109, 7.644, 18.999], [10.259, 3.643, 16.372], [10.427, 8.395, 15.798], [8.243, 8.578, 21.84], [4.465, 4.289, 17.811], [1.233, 5.858, 22.032], [9.984, 9.993, 22.325], [1.235, 8.579, 21.839], [1.409, 7.13, 16.684], [7.59, 6.891, 19.51], [9.987, 8.625, 23.802], [2.983, 8.627, 23.795], [8.233, 2.082, 23.417], [2.981, 3.38, 23.788], [8.896, 3.949, 14.817], [6.456, 0.38, 17.935], [9.982, 3.378, 23.793], [4.732, 0.609, 22.029], [9.925, 9.908, 20.212], [9.878, 1.71, 16.658], [6.505, 9.623, 20.016], [4.713, 9.793, 17.943], [3.248, 0.695, 18.306], [0.513, 8.3, 13.791], [4.734, 5.862, 22.024], [7.894, 6.475, 16.876], [6.48, 3.378, 23.783], [2.971, 4.647, 20.206], [2.981, 9.995, 22.322], [9.814, 0.705, 18.298], [2.988, 6.184, 23.841], [6.507, 4.096, 20.12], [8.235, 0.605, 22.033], [9.894, 4.703, 20.08], [10.222, 2.182, 19.607], [2.808, 2.151, 19.666], [2.982, 0.939, 23.844], [4.808, 6.605, 18.23], [1.23, 0.607, 22.034], [4.73, 3.335, 21.829], [6.482, 9.996, 22.321], [5.144, 1.647, 18.901], [6.484, 6.185, 23.84], [3.002, 9.704, 20.192], [8.238, 3.33, 21.831], [8.235, 5.858, 22.029], [1.324, 3.503, 19.63], [4.61, 3.407, 19.663], [4.731, 2.085, 23.413], [4.736, 7.331, 23.419], [9.983, 6.183, 23.845], [9.984, 4.745, 22.317], [8.544, 4.036, 17.834], [1.234, 7.33, 23.424], [2.251, 7.872, 18.328], [6.485, 8.627, 23.793], [3.253, 1.6, 16.646], [4.734, 8.584, 21.837], [6.48, 0.938, 23.842], [1.194, 8.886, 19.654], [8.184, 8.351, 15.903], [4.032, 9.315, 13.862], [2.052, 7.364, 14.747], [0.645, 7.17, 12.194], [0.053, 5.728, 16.972], [6.404, 1.746, 16.366], [8.334, 9.645, 17.897], [3.047, 5.842, 16.747], [5.604, 0.963, 14.247], [4.897, 4.826, 15.022], [4.653, 8.287, 19.503], [4.111, 5.65, 17.634], [10.337, 3.399, 13.151], [1.38, 3.587, 17.675], [6.65, 10.001, 15.882], [6.852, 6.696, 14.554], [3.197, 3.614, 15.937], [6.931, 4.735, 15.753], [6.222, 0.75, 15.433], [4.319, 7.068, 14.154]]}, "structure_after_r2SCAN": {"cell_angstrom": [10.5, 10.5, 29.0], "elements": "O O O Si O O Si O O Si Si Si O O Si Si O Si O Si O Si Si Si O O Si O Si O O O Si Si O O Si O O Si O O Si O O O O O O O O O O Si O Si Si O O Si O O O O O O O O Si O O O O O O O Hf Hf Hf Hf Hf Hf O Hf O Hf O O O O Hf O Hf O O O Hf O O Hf O O O O O O Hf Hf O O O O Hf Hf O O O O O O O O O O Hf O O O O O Hf Hf Hf Hf O Hf O Hf O O O O O Hf Y O O O O O O O O O Y B Y O O O Y Y B Y", "tags": "10010000100000111011110111110010001010000100001011110011000110000111010121122221211111121222112222112211111121212121211121222121221122221212122111111111111111111111", "positions_angstrom": [[0.367, 1.78, 11.888], [1.394, 6.51, 7.41], [8.62, 4.161, 5.153], [0.654, 6.296, 10.829], [8.257, 10.079, 8.692], [5.277, 7.773, 5.624], [3.845, 8.242, 6.192], [9.301, 0.424, 6.591], [5.068, 8.435, 10.045], [4.896, 7.31, 8.903], [1.675, 0.043, 8.778], [8.517, 4.153, 8.28], [9.757, 8.275, 7.324], [2.667, 0.768, 7.741], [8.479, 10.147, 10.291], [7.101, 2.376, 10.952], [5.829, 2.603, 11.89], [6.628, 7.547, 6.478], [4.482, 5.936, 9.676], [4.593, 0.191, 13.171], [4.142, 2.014, 9.94], [7.517, 7.236, 13.09], [4.367, 3.67, 6.195], [5.993, 8.927, 11.255], [9.98, 9.965, 10.803], [10.168, 5.0, 11.28], [8.54, 4.97, 11.096], [1.06, 9.975, 12.885], [2.022, 5.938, 6.027], [6.277, 7.185, 8.045], [7.552, 8.945, 10.829], [3.202, 4.806, 6.061], [3.911, 0.792, 6.73], [8.727, 9.536, 7.242], [6.574, 2.672, 9.439], [3.847, 7.892, 7.796], [0.744, 0.276, 11.508], [3.892, 2.138, 5.772], [4.679, 3.568, 7.785], [0.535, 7.675, 8.13], [0.061, 2.708, 6.321], [8.198, 3.457, 11.567], [7.195, 4.681, 5.823], [7.486, 8.92, 6.41], [1.434, 8.998, 8.374], [0.747, 5.16, 5.31], [8.81, 8.137, 13.513], [3.81, 9.864, 5.95], [0.018, 7.061, 9.555], [7.892, 0.999, 10.956], [6.127, 7.896, 12.509], [3.619, 1.429, 12.568], [7.202, 4.192, 7.361], [10.064, 4.243, 5.972], [7.885, 6.062, 12.034], [3.544, 5.523, 10.981], [5.148, 2.332, 8.713], [7.341, 6.294, 5.762], [0.371, 0.977, 8.577], [4.245, 2.483, 11.5], [1.941, 0.12, 10.38], [2.702, 7.331, 5.438], [9.688, 4.899, 7.424], [8.979, 2.593, 8.397], [5.714, 4.137, 5.345], [2.031, 5.634, 10.388], [3.639, 3.977, 11.51], [8.186, 5.071, 9.556], [9.943, 1.676, 7.446], [3.77, 6.473, 12.216], [5.21, 1.019, 7.726], [5.438, 10.321, 11.791], [10.03, 1.067, 23.655], [1.146, 3.726, 14.714], [7.951, 1.529, 18.788], [1.281, 3.46, 21.639], [3.034, 4.877, 22.12], [1.281, 2.214, 23.227], [8.287, 7.459, 23.23], [9.086, 6.092, 18.31], [6.533, 4.878, 22.12], [8.378, 3.29, 19.53], [1.267, 10.522, 18.12], [8.323, 8.78, 19.576], [10.174, 7.757, 18.799], [10.276, 3.744, 16.236], [10.43, 8.432, 15.7], [8.292, 8.708, 21.648], [4.532, 4.383, 17.649], [1.283, 5.988, 21.84], [10.034, 10.123, 22.133], [1.285, 8.709, 21.647], [1.434, 7.211, 16.604], [7.65, 6.999, 19.378], [10.037, 8.755, 23.61], [3.032, 8.757, 23.603], [8.282, 2.212, 23.225], [3.031, 3.51, 23.595], [8.902, 4.047, 14.707], [6.494, 0.468, 17.787], [10.032, 3.508, 23.6], [4.782, 0.739, 21.836], [9.976, 10.024, 20.024], [9.928, 1.795, 16.467], [6.551, 9.74, 19.81], [4.747, 9.88, 17.756], [3.291, 0.794, 18.116], [0.534, 8.322, 13.722], [4.784, 5.992, 21.832], [7.936, 6.566, 16.766], [6.53, 3.508, 23.591], [3.022, 4.763, 20.008], [3.031, 10.125, 22.129], [9.864, 0.802, 18.108], [3.037, 6.314, 23.648], [6.556, 4.193, 19.929], [8.285, 0.735, 21.841], [9.947, 4.806, 19.894], [10.273, 2.283, 19.411], [2.854, 2.254, 19.478], [3.032, 1.069, 23.651], [4.902, 6.71, 17.983], [1.28, 0.737, 21.842], [4.78, 3.465, 21.637], [6.532, 10.126, 22.128], [5.185, 1.74, 18.72], [6.534, 6.315, 23.648], [3.053, 9.837, 20.005], [8.288, 3.46, 21.639], [8.285, 5.988, 21.836], [1.376, 3.602, 19.445], [4.658, 3.5, 19.483], [4.781, 2.215, 23.221], [4.786, 7.461, 23.226], [10.033, 6.313, 23.652], [10.034, 4.875, 22.125], [8.561, 4.134, 17.668], [1.284, 7.46, 23.231], [2.344, 7.935, 18.236], [6.535, 8.757, 23.6], [3.309, 1.684, 16.453], [4.784, 8.714, 21.644], [6.53, 1.068, 23.649], [1.251, 9.007, 19.486], [8.197, 8.424, 15.772], [4.048, 9.358, 13.822], [2.077, 7.423, 14.677], [0.672, 7.14, 12.163], [0.094, 5.79, 16.852], [6.466, 1.854, 16.213], [8.388, 9.747, 17.722], [3.045, 5.906, 16.649], [5.616, 1.037, 14.127], [4.911, 4.932, 14.929], [4.678, 8.371, 19.307], [4.162, 5.739, 17.464], [10.322, 3.402, 13.072], [1.434, 3.654, 17.494], [6.698, 10.098, 15.738], [6.883, 6.762, 14.491], [3.2, 3.7, 15.779], [6.941, 4.804, 15.705], [6.262, 0.846, 15.298], [4.335, 7.105, 14.109]]}, "run_times": ["melt and quench of 2 cells with the learned potential PET-MAD, 64 runs (164 atoms): 1,966 to 5,581 s each on 4 vCPUs (AMD EPYC, Intel Xeon).", "r²SCAN relaxation, 127 runs (164 atoms): 121 to 955 s each on 16 vCPUs (AMD EPYC, Intel Xeon).", "HSE06 single point, 4 runs (164 atoms): 541 to 671 s each on 16 vCPUs (AMD EPYC)."]}